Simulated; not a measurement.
{"formula": "Li3PrSb2", "space_group": "P-3m1", "property": "optical response and colour of a metal", "method": {"name": "r²SCAN", "program": "our DFT code", "known_error": "In our tests on 21 metals, its reflectance near 633 nm missed the measured one by 4 percentage points in the median, but by 19 to 28 in copper, TiN and AuAl₂, and in an earlier test by 38 in VN."}, "notes": ["The spectrum is that of independent particles, without local fields or spin–orbit coupling. The free electrons' damping isn't calculated, but taken as 0.1 eV. The transitions between bands are smeared by 0.1 eV, and their lifetimes, which would smooth peaks and dips, are left out.", "A reflectance is a flat surface's at normal incidence, and the colour is that of its mirror reflection in daylight. They and ε are means over polarisations. The film is free-standing and has that mean ε, and the sunlight is AM1.5G. The sphere is far smaller than the wavelength, and a value for a range is a mean over photon energy. The dip is the lowest clear local minimum from 390 to 750 nm, and its place is only rough.", "The 4f electrons of Pr are held in the core, so every transition from or to them is missing.", "The remaining notes are on the crystal's structure and ground state.", "Pr is calculated as trivalent, with its 4f electrons held in the core, so their moment and levels are left out. Its PAW file is pslibrary's, regenerated with an added f projector that was set by agreement with VASP.", "The ground state's values with spin–orbit coupling are our DFT code's without it, plus the changes that VASP finds in r²SCAN, since our DFT code can't add it with our PAW files that hold 4f electrons in the core."], "caution": "Some of these results are doubtful; see the notes after them.", "structure": {"cell": {"a": 4.608, "c": 7.397}, "sites": [["Li", "1a", 0, 0, 0], ["Li", "2d", "1/3", "2/3", 0.1442], ["Pr", "1b", 0, 0, 0.5], ["Sb", "2d", "1/3", "2/3", 0.7574]], "relaxed_in": "r²SCAN", "starting_structure": "a calculated one from the Materials Project"}, "values": {"unscreened_plasma_energy_of_free_electrons_eV": null, "polarisation_of_plasmon_and_onset": "none, as they are those of the mean ε", "lowest_plasmon_eV": null, "interband_onset_eV": 0.89, "reflectance_percent": {"450 nm": 40, "550 nm": 38, "633 nm": 41, "650 nm": 42}, "permittivity_at_633_nm": {"ε1": 9.3, "ε2": 14}, "dip_in_reflectance": {"wavelength_nm": 520, "reflectance_percent": 36}, "interband_ε2": {"0.5 eV": 0.08, "0.75 eV": 0.04, "1 eV": 3.2, "1.25 eV": 11, "1.5 eV": 12, "2 eV": 13, "3 eV": 11, "5 eV": 10}, "colour_CIELAB": {"L*": 69, "a*": 4, "b*": -1, "C*": 4}, "sunlight_absorbed_by_an_opaque_piece_percent": 59, "daylight_through_a_10_nm_film_percent": 36, "width_of_hyperbolic_range_eV": 0.0, "absorption_of_a_small_sphere_in_water_um2_per_um3": {"400 to 700 nm": 12, "700 to 1350 nm": 2.8}, "mean_interband_ε2_from_800_to_2500_nm": 5.1}, "ground_state": {"method": "r²SCAN", "program": "our DFT code", "energy_above_hull_meV_per_atom": 0, "magnetic_order_without_4f_moments": "none"}, "notes_on_the_results": {"notes": ["In this method it is a semimetal, whose few free carriers depend on how the Fermi level is smeared. Their plasma energy comes out about 0.4 eV (0.4 across c and 0.5 along c), which is too rough to count as a value, and the plasmon gets none either.", "Up to 8 eV, the mean ε₂ of the transitions between bands has local peaks of 14 at 1.8 eV and 12 at 2.8 eV. It first reaches 1 at 0.89 eV.", "At 633 nm, by axis, ε is 9.0 + 16i across c and 9.8 + 8.0i along c. Depending on the polarisation, it reflects 45% across c and 34% along c, a contrast of 11 points.", "The absorption of a small sphere of it in water has no strong, clear peak between 0.5 and 5 eV, but rises to 47 μm² per μm³ by 5 eV. The sphere's plasmon needs ε₁ near −3.5 and a small ε₂.", "From 4.54 eV to 5.17 eV, ε₁ is negative for one polarisation and positive for another. But to count as hyperbolic it has to be larger in size than ε₂ in both, and no such range is 0.05 eV wide. Within that stretch it comes nearest at 4.72 eV, where ε is 2.3 + 11i across c and −2.5 + 13i along c.", "The remaining notes are on the crystal's structure and ground state.", "The ground state's bands, in r²SCAN, touch or overlap only slightly, and that functional can close a real gap."]}, "run_times": {"this_property": ["Our DFT code, r²SCAN single point with independent-particle optics (6 atoms, 450 k-points, 44 empty bands): 5.5 min on 4 vCPUs (AMD EPYC)."]}}